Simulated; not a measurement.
{"formula": "YCrGeO5", "space_group": "Pbam", "property": "effective masses", "method": {"name": "r²SCAN+U without spin–orbit coupling or phonons, as the bare bands' conductivity masses, averaged over each edge's carriers at 300 K", "program": "The DFT code and BoltzTraP2 26.3.1"}, "notes": ["A carrier's mass is the harmonic mean over directions.", "The distance to the next band is the least at one k-point, among the states within 0.1 eV of the edge.", "The moments are held in their order, which a real crystal may have lost at 300 K. Another order, even of nearly the same energy, can halve or double a heavy mass.", "These masses can depend strongly on the U, and with the same U two codes differed by a quarter in one of our tests. Real carriers in such a crystal may hop as small polarons, which are left out.", "Coordinates of k are in the reciprocal axes of the conventional cell.", "The remaining notes are on the crystal's structure and ground state.", "In our tests on oxides, the gap in r²SCAN with a U missed measured ones by 0.5 eV on average, and was about as often too wide as too narrow.", "r²SCAN+U can choose the wrong magnetic order, or give one to a crystal that really has none."], "caution": "Some of these results are doubtful; see the notes after them.", "structure": {"cell": {"a": 7.365, "b": 8.424, "c": 5.688}, "sites": [["Y", "4g", 0.1447, 0.3259, 0], ["Cr", "4e", 0, 0, 0.2522], ["Ge", "4h", 0.1136, 0.644, 0.5], ["O", "4f", 0, 0.5, 0.2872], ["O", "4g", 0.1693, 0.0556, 0], ["O", "4h", 0.1622, 0.0768, 0.5], ["O", "8i", 0.1056, 0.783, 0.252]], "relaxed_in": "r²SCAN+U (U = 1 eV on Cr)", "starting_structure": "a calculated one from the Materials Project"}, "values": {"electron_mass_mₑ": 1.2, "electron_masses_by_direction_mₑ": {"along b": 0.8, "along c": 1.6, "along a": 1.8}, "electron_density_of_states_mass_mₑ": 1.5, "effective_density_of_conduction_states_at_300_K_per_cm3": 4.5e+19, "conduction_bottom_at": "Γ", "distance_to_the_next_conduction_band_of_its_spin_eV": 0.02, "hole_mass_mₑ": 10, "hole_masses_by_direction_mₑ": {"along c": 8.3, "along b": 8.8, "along a": 17}, "hole_density_of_states_mass_mₑ": 11, "effective_density_of_valence_states_at_300_K_per_cm3": 8.7e+20, "valence_top_at": "near k = (0.5, 0.5, 0.44)", "distance_to_the_next_valence_band_of_its_spin_eV": 0.0}, "ground_state": {"method": "r²SCAN+U", "program": "dft", "energy_above_hull_meV_per_atom": 0, "magnetic_order": "antiferromagnetic"}, "notes_on_the_results": {"on_the_method": {"known_error": "We have no test on magnets or on bands as narrow as its holes', whose masses depend strongly on the functional and the U, and whose real carriers often hop as small polarons."}}, "run_times": {"this_property": ["r²SCAN+U single point with band energies, 6 runs (32 atoms, 120 k-points, spin-polarised): from 34 s (bands at 1 k-point) to 4.7 min (bands at 320 k-points) on 16 vCPUs (AMD EPYC), summing to 16 min.", "BoltzTraP2, band interpolation and Boltzmann transport (32 atoms, 20 bands, 462 irreducible k-points): 5 s on 4 vCPUs (AMD EPYC).", "Together these used 4.4 vCPU-hours."]}}